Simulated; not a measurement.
{"formula": "Zn3TeSe2", "space_group": "Cc", "property": "point defect", "of": {"defect": "interstitial H"}, "method": {"name": "r²SCAN+rVV10 supercell at one k-point, searched from several starting structures in PBEsol, corrected for its size, and set against HSE06's band edges", "program": "VASP 6.6.1, with our DFT code for the band edges and the permittivity, and pydefect 0.10.1 for the correction", "known_error": "Hydrogen's levels were 0.07 eV from measured ones on average in eight semiconductors; formation energies were 0.5 eV off for Schottky and Frenkel pairs, nearly all in halides, and a like calculation of neutral oxygen vacancies was 0.8 eV off."}, "notes": ["Charges from +1 to −1 were calculated, in a supercell of 48 atoms whose images lie 10.8 Å apart. There, at one mean-value k-point, away from Γ, VASP relaxed 13 defect structures with PBEsol, and then, with r²SCAN+rVV10, the best at each charge that the defect held. A relaxation stops, often at its first step in the second functional, once it is predicted to gain under 4 meV more in the first or 8 meV in the second, and that gain is counted. One that runs out of steps may have up to 50 meV left. The size correction (after Kumagai and Oba) uses a static permittivity of 9.8.", "H₂ is taken as no richer than at 1000 K and 1 bar, and all else is at 0 K.", "Only its likeliest places were calculated, so a lower one may have been missed. Only the nearest neighbours are listed, so longer bonds may be left out.", "The remaining notes are on the crystal's structure and ground state.", "The gap in r²SCAN+rVV10 is typically 20 to 30% too narrow, by our tests.", "With spin–orbit coupling a gap in r²SCAN+rVV10 is usually too narrow, so it needn't be nearer the real one than the gap without."], "values": {"host_band_gap_eV": 2.27, "stable_charges": [1, -1], "transition_levels": [{"charges": "+1/-1", "above_valence_band_eV": 1.25, "below_conduction_band_eV": 1.02}], "formation_energy_with_fermi_level_at_valence_band_top_eV": {"+1": 1.03, "-1": 3.52}, "formation_energy_with_fermi_level_in_mid_gap_eV": 2.17, "growth_for_these_energies": {"favours_the_defect": "most", "chemical_potentials_from_elements_at_0_K_eV": {"H": -0.71}, "in_equilibrium_with": ["H₂ gas at 1000 K and 1 bar"]}}, "structure": {"cell": {"a": 7.088, "b": 12.278, "c": 7.086, "beta": 109.43}, "sites": [["Zn", "4a", 0, 0.0824, 0], ["Zn", "4a", 0.0215, 0.2409, 0.5016], ["Zn", "4a", 0.0264, 0.4066, 0.0202], ["Te", "4a", 0.3911, 0.0853, 0.1315], ["Se", "4a", 0.39, 0.2541, 0.6326], ["Se", "4a", 0.3912, 0.4172, 0.1319]], "relaxed_in": "r²SCAN+rVV10", "starting_structure": "a calculated one from the Alexandria database"}, "ground_state": {"method": "r²SCAN+rVV10", "program": "our DFT code", "energy_above_hull_meV_per_atom": 14, "magnetic_order": "none"}, "notes_on_the_results": {"notes": ["Aligned by the mean electrostatic potential, HSE06's valence-band top lies 0.29 eV below r²SCAN+rVV10's, and its conduction-band bottom 0.25 eV above r²SCAN+rVV10's, whose gap is 1.73 eV with the supercell's settings. These values leave out spin–orbit coupling, which narrows the ground state's gap by 0.16 eV. Unless it is said below, a deep level stays put while those edges move, so its depth changes by that edge's shift.", "The level (+1/−1) takes more than one electron at once (negative U), and there the charge 0 lies 0.42 eV higher with its electron self-trapped (and its self-interaction taken out).", "At a charge of +1, it has 1 Se at 1.49 Å, and one Zn atom has moved 0.8 Å away from it. At a charge of −1, it has 2 Zn at 1.67 to 1.77 Å.", "The following capture's numbers are only for information, and aren't settled, since one of its two states is never stable. At a charge of 0 the defect can capture a hole from the valence-band top, which frees 1.66 eV. The atoms then move, by 4.3 amu^½ Å in mass-weighted distance, and give 0.86 eV to phonons, so the emission peaks at 0.80 eV. Of that relaxation, 0.06 eV is the correction for the cell's size, mostly for the ions' polarisation beyond it. The motion and its forces are only those within the cell. By the forces that set off that motion, the phonons' mean energy is 131 meV, and so the Huang–Rhys factor is 6.6. That makes the band 0.79 eV wide at half its height in the cold, and 0.80 eV at 300 K. The two states' parabolas cross 0.18 eV up, which is the classical barrier to capture without light. Any error in HSE06's gap passes into these energies. This capture is at the level (+1/0), 1.66 eV above the valence-band top and 0.61 eV below the conduction-band bottom. That isn't among the levels above, since the state at a charge of 0 misses being stable by 0.42 eV where it comes nearest. In that state the electron traps itself. 36% of its orbital is on one Se, with 20% on one Zn and 12% on one H nearby. The Se's bond to H, of 1.49 Å, lengthens by 0.31 Å, and its 3 bonds to Zn, of 2.50 to 2.53 Å, shorten by 0.08 Å. The Se moves 0.20 Å relative to those neighbours.", "With the Fermi level at the valence-band top, the formation energy is 2.69 eV at a charge of 0. By these runs that charge is never stable."]}, "run_times": {"this_property": ["Our DFT code, r²SCAN single point (12 atoms, 36 k-points): 19 s on 4 vCPUs (Intel Xeon Platinum 8259CL).", "Our DFT code, r²SCAN single point (12 atoms, 135 k-points): 13 s on 16 vCPUs (Intel Xeon).", "Our DFT code, r²SCAN single point with band energies (12 atoms, 36 k-points, bands at 64 k-points): 9 s on 16 vCPUs (AMD EPYC).", "Our DFT code, r²SCAN single point with band energies, 2 runs (12 atoms): 10 s (36 k-points, bands at 5 k-points) and 36 s (4×4×4 k-mesh, bands at 4 k-points) on 4 vCPUs.", "Our DFT code, HSE06 single point (12 atoms, 36 k-points): 76 s on 16 vCPUs (AMD EPYC).", "Our DFT code, r²SCAN DFPT Γ-point phonons, permittivity and Born charges with their ground state (12 atoms, 60 k-points, 6×6×6 k-mesh for the density and further k-points of its own for the field's response): 10 s on one H100 GPU.", "pydefect, finite-size charge corrections, 17 runs: 2 to 3 s each on 4 vCPUs (AMD EPYC), summing to 40 s.", "Its runs, timed or not, include those on the perfect crystal, and any on an element, but not those behind its hull of competing phases."]}}